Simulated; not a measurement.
{"reaction": "[Cu(H₂O)₆]²⁺ + C₆H₄O₂²⁻ ⇌ [Cu(C₆H₄O₂)(H₂O)₂] + 4 H₂O", "what": "Binding of C₆H₄O₂²⁻, to give Cu(II) with 1 × catecholate, at a net charge of 0", "ligand": {"name": "catecholate", "as_a_neutral_molecule": "C₆H₆O₂", "SMILES_without_its_movable_protons,_and_with_its_donors_numbered": "[O-:1]c1ccccc1[O-:2]"}, "about": "An equilibrium in water at 25 °C and infinite dilution, of the sort that decides what wet etches, cleans and polishes dissolve and keep in solution. A complex here has one central atom, and is given in its lowest form found, with whatever number of bound waters that has. Ions and ligands are crossed to fill series, so many of these species would really precipitate, polymerise or react further, or form too slowly to be seen, and none of that is considered.", "series": ["Binding of C₆H₄O₂²⁻, to give M(II) with 1 × catecholate, at a net charge of 0", "Binding of L, with a charge of −2, to give Cu(II) with 1 × L, at a net charge of 0", "Binding of C₆H₄O₂²⁻, to give Cu(II) with n × catecholate, at a net charge of +2 − 2n"], "method": {"solvent": "There are two models of the water, both inside a continuum. The fuller one gives each solute 12 explicit outer waters, beyond any that are bound to its centre. The other has no outer waters. The continuum has no hydrogen bonds, and hydrates small or highly charged ions too weakly, so without outer waters a reaction that neutralises charge is often too favourable by many powers of ten.", "structures": "The learned potential OrbMol-v2, with a cheap continuum and corrections from DFT, searched the number of bound waters, the donors, the protons' places, the shape and the conformation. The lowest forms were then relaxed in B3LYP-D4 by PySCF, in C-PCM water with SMD's radii, with def2-SVP on H to F, def2-TZVP on heavier atoms (less the main groups' f functions), and diffuse functions on N, chalcogens and halogens. They were ranked by their free energy in ωB97M-V, the main method, less 8 kJ/mol for each bound water, which is our estimate of its gain from outer waters. The lowest was given outer waters, as were any close second and any likely form with one or two more bound waters, which may last only among outer ones. The lowest of those was then taken, by that method and the potential's vibrations, or by DFT's own where those were in doubt. It's used in every method. The model with no outer waters uses the form from which that cluster was begun, which needn't be its own lowest. Except under its clusters, a species is described below as it is with no outer waters.", "outer_waters": "The learned potential searched about 250 arrangements of the outer waters on that form, and B3LYP-D4 relaxed the whole of the likeliest cluster in which the solute keeps its protons and ligands. Its vibrations are from one-sided differences of DFT's forces, less the potential's estimate of their anharmonic error. A solute X has the chemical potential of X(H₂O)₁₂, less that of (H₂O)₁₂ at a twelfth of the liquid's concentration. One minimum so stands for the liquid's many arrangements. Bound waters may come off as it relaxes, which leaves more than 12 outer ones, and those further ones are subtracted at water's own chemical potential. The solute's conformation isn't searched again among the waters, so it may keep an inner hydrogen bond that they would really open. A free ligand, or an ion with only water's ligands, usually has the mean of two or three independent searches. Any CCSD(T) value with outer waters is ωB97M-V's, plus what CCSD(T) changes in the reaction without them, in which each proton is for this counted as H₃O⁺ less H₂O. There is none if a species has another form among the waters.", "free_energies": "All methods share the terms for nuclear motion: a rigid rotor with B3LYP-D4's unscaled harmonic vibrations, from differences of its forces, with Grimme's free-rotor entropy for modes under about 100 cm⁻¹. Small imaginary wavenumbers, which waters' nearly free turns often give, count as real. The terms include the spin's multiplicity and the symmetry number, which for a complex and its clusters is that of its donors on the nearest ideal polyhedron, halved if it's chiral and its ligand isn't. A linear complex has the whole molecule's, if that is larger. Other forms, conformers and orbital degeneracy aren't counted. Solutes are at 1 mol/L, and water is the pure liquid.", "energies": "Final energies are single points by PySCF, in the def2-TZVPD basis with density fitting, in SMD's continuum of water at 25 °C, with SMD18's radii for Br and I and at least 2 Å for each metal. Elements past Kr have def2's scalar-relativistic core potentials, and there is no other relativity, no spin–orbit coupling and no counterpoise correction. The second continuum is C-PCM, with 1.2 times the van der Waals radii (1.32 Å for H, and at least 2.4 Å for metals) and no surface tensions. The values in a vacuum are on the same structures. There most ions with two or more negative charges don't bind their last electrons, which only the basis holds in. Open shells are unrestricted. Several fillings of the centre's open shell were tried where its levels lie close.", "water": "With outer waters, a water molecule's chemical potential is the step from (H₂O)₁₂ to (H₂O)₁₃, by the means of about 16 searches of each. Without them, it's that of one molecule in the continuum, at 55.34 mol/L.", "properties": "Charges, spins and Wiberg's bond orders are of ωB97M-V's orbitals in SMD, in intrinsic atomic orbitals that are built on the free atoms' Hartree–Fock orbitals. The frontier levels are that calculation's too, where the lowest empty one is often a diffuse state, and the dipole is about the centre of mass.", "tests": "Of 464 species that were searched again with twice the starts, 13 came out over 14 kJ/mol lower with outer waters, which is 2.5 powers of ten in a constant, and 13 as much higher. The largest fall was 25 kJ/mol. Of 925 searches of outer waters on ions that had several, 1 ended over 25 kJ/mol above their middle one, or the lower of two. Such a stray is left out, but wouldn't be noticed in a complex with a ligand, which nearly always has only one. In 189 reactions with no outer waters, ωB97M-V/def2-QZVPPD was 2.9 kJ/mol from the main method on average (4.2% of their free energies' mean size). In 189 reactions with no outer waters, ωB97M-V by Psi4 was 0.9 kJ/mol from the main method on average (1.3% of their free energies' mean size).", "runs": "The runs below include those on rival forms, whose warnings needn't apply to the forms that are used."}, "doubts": ["Some of these results are doubtful; see the notes after them."], "results": [{"model": "with 12 outer waters", "equation": "[Cu(H₂O)₆]²⁺ + C₆H₄O₂²⁻ ⇌ [Cu(C₆H₄O₂)(H₂O)₂] + 4 H₂O", "known_error": "Against 553 binding constants that were measured, or follow from measured constants, ωB97M-V's values with 12 outer waters were 2.5 powers of ten off on average (50% of their mean size), with a mean error of +1.8. The other methods' average misses were: PBE0-D3(BJ) 3.3, r²SCAN-D4 2.9, CCSD(T) 2.5 (on 131). Between like-charged cases that differ only in the ion or the ligand, the 2741 changes were off by 67% of their measured mean size, and 92% of the 1754 of a power of ten or more had the right sign. Within one oxidation state, the 2708 changes were off by 67% of their measured mean size, and 92% of the 1736 of a power of ten or more had the right sign. The check of ωB97M-V, whose marks were 2 powers of ten, 50% and 85%, was missed. For the 172 with a ligand that we class, like this one, as binding by two donors, the mean error was +2.3, with a standard deviation of 1.8. For the 77 with this case's charges, the mean error was +2.1, with a standard deviation of 2.1. For the 59 with this ion, the mean error was +2.8, with a standard deviation of 2.0. For the 9 with this ligand, the mean error was +2.7, with a standard deviation of 2.2.", "scatter": "Independent searches of one solute's outer waters scatter by about 6 kJ/mol, which here is a standard deviation of about 1.3 in the value.", "log₁₀ K of binding": {"ωB97M-V": 13.3, "PBE0-D3(BJ)": 15.7, "r²SCAN-D4": 14.7}, "agreement": "The 3 methods agree in sign, and span 2.4, or 18% of ωB97M-V's value. They share the structures and the model of the water, whose errors aren't in that spread."}, {"model": "with no outer waters", "equation": "[Cu(H₂O)₆]²⁺ + C₆H₄O₂²⁻ ⇌ [Cu(C₆H₄O₂)(H₂O)₂] + 4 H₂O", "known_error": "Against 553 binding constants that were measured, or follow from measured constants, ωB97M-V's values with no outer waters were 9.3 powers of ten off on average (185% of their mean size), with a mean error of +9.3. The other methods' average misses were: PBE0-D3(BJ) 10.0, r²SCAN-D4 10.1, LC-ωPBE-D3(BJ) 10.4, CCSD(T) 9.1 (on 188). Between like-charged cases that differ only in the ion or the ligand, the 2741 changes were off by 121% of their measured mean size, and 93% of the 1754 of a power of ten or more had the right sign. Within one oxidation state, the 2708 changes were off by 120% of their measured mean size, and 93% of the 1736 of a power of ten or more had the right sign. The check of ωB97M-V, whose marks were 2 powers of ten, 50% and 85%, was missed. For the 172 with a ligand that we class, like this one, as binding by two donors, the mean error was +9.8, with a standard deviation of 4.6. For the 77 with this case's charges, the mean error was +10.2, with a standard deviation of 3.4. For the 59 with this ion, the mean error was +9.6, with a standard deviation of 5.4. For the 9 with this ligand, the mean error was +15.7, with a standard deviation of 6.3.", "log₁₀ K of binding": {"ωB97M-V": 29.4, "PBE0-D3(BJ)": 29.7, "r²SCAN-D4": 30.9, "LC-ωPBE-D3(BJ)": 34.0}, "agreement": "The 4 methods agree in sign, and span 4.6, or 16% of ωB97M-V's value. They share the structures and the model of the water, whose errors aren't in that spread.", "in_another_continuum": {"ωB97M-V in C-PCM": 41.1}}], "free_energy's_parts_kJ_per_mol": {"ωB97M-V energy in a vacuum": -1715.8, "ωB97M-V SMD solvation": 1627.1, "B3LYP-D4 nuclear motion, with spin and symmetry": -79.0, "total with no outer waters": -167.7, "ωB97M-V change to the model with outer waters": 92.0, "total with 12 outer waters": -75.7}, "species": [{"species": "[Cu(H₂O)₆]²⁺", "spin": "doublet", "spins_tried": ["doublet"], "ωB97M-V_⟨S²⟩": 0.751, "coordination_number": 6, "shape": "octahedral", "bonds_to_the_centre": [{"donor": "H₂O", "B3LYP-D4_lengths_Å": [2.022, 2.025, 2.027, 2.028, 2.302, 2.309], "ωB97M-V_bond_orders": [0.18, 0.18, 0.18, 0.18, 0.07, 0.07]}], "ωB97M-V_charges_e": {"Cu": 1.49, "H₂O, on average": 0.09}, "ωB97M-V_spin_on_the_centre": 0.81, "most_positive_proton": {"on": "O", "ωB97M-V_charge_e": 0.442, "B3LYP-D4_bond_length_Å": 0.973}, "ωB97M-V_levels_eV": {"highest filled": -11.1, "lowest empty": -1.126}, "ωB97M-V_dipole_D": 3.8, "ωB97M-V_SMD_solvation_energy_kJ_per_mol": -919.8, "B3LYP-D4_zero_point_energy_kJ_per_mol": 385.2, "B3LYP-D4_symmetric_stretch_of_the_bonds_to_the_centre_cm⁻¹": 373, "symmetry_number": 24, "searched": {"relaxations by the learned potential": 264, "constitutions ranked by DFT": 8, "forms that DFT began to relax": 6}, "other_forms": [{"form": "[Cu(H₂O)₅]²⁺", "spin": "doublet", "shape": "square pyramidal", "donors": {"H₂O": 5}, "free_energy_above_it_with_no_outer_waters_kJ_per_mol": {"ωB97M-V": 5.5, "PBE0-D3(BJ)": 2.9, "r²SCAN-D4": 5.8, "LC-ωPBE-D3(BJ)": -0.2}}, {"form": "[Cu(H₂O)₄]²⁺", "spin": "doublet", "shape": "square planar", "donors": {"H₂O": 4}, "free_energy_above_it_with_no_outer_waters_kJ_per_mol": {"ωB97M-V": 33.1, "PBE0-D3(BJ)": 29.0, "r²SCAN-D4": 35.6, "LC-ωPBE-D3(BJ)": 23.6}}], "its_clusters_with_outer_waters": [{"hydrogen_bonds_given_to_the_outer_waters": 12, "hydrogen_bonds_taken_from_them": 5, "ωB97M-V_charge_on_them_e": 0.58, "B3LYP-D4_bonds_to_the_centre_Å": {"H₂O": [2.018, 2.023, 2.03, 2.035, 2.403, 2.435]}, "ωB97M-V_chemical_potential_less_that_with_no_outer_waters_kJ_per_mol": -25.5}, {"hydrogen_bonds_given_to_the_outer_waters": 12, "hydrogen_bonds_taken_from_them": 4, "ωB97M-V_charge_on_them_e": 0.6, "B3LYP-D4_bonds_to_the_centre_Å": {"H₂O": [1.963, 1.994, 2.066, 2.082, 2.33, 2.508]}, "ωB97M-V_chemical_potential_less_that_with_no_outer_waters_kJ_per_mol": -27.8}, {"hydrogen_bonds_given_to_the_outer_waters": 12, "hydrogen_bonds_taken_from_them": 4, "ωB97M-V_charge_on_them_e": 0.62, "B3LYP-D4_bonds_to_the_centre_Å": {"H₂O": [2.004, 2.019, 2.022, 2.033, 2.425, 2.428]}, "ωB97M-V_chemical_potential_less_that_with_no_outer_waters_kJ_per_mol": -25.9}]}, {"species": "C₆H₄O₂²⁻", "spin": "singlet", "ωB97M-V_most_negative_donor's_charge_e": -0.92, "ωB97M-V_levels_eV": {"highest filled": -6.271, "lowest empty": 1.374}, "ωB97M-V_dipole_D": 12.17, "ωB97M-V_SMD_solvation_energy_kJ_per_mol": -926.7, "B3LYP-D4_zero_point_energy_kJ_per_mol": 218.0, "symmetry_number": 2, "searched": {"relaxations by the learned potential": 132, "constitutions ranked by DFT": 1, "forms that DFT began to relax": 3}, "its_clusters_with_outer_waters": [{"hydrogen_bonds_given_to_the_outer_waters": 0, "hydrogen_bonds_taken_from_them": 6, "ωB97M-V_charge_on_them_e": -0.68, "ωB97M-V_chemical_potential_less_that_with_no_outer_waters_kJ_per_mol": -67.7}, {"hydrogen_bonds_given_to_the_outer_waters": 0, "hydrogen_bonds_taken_from_them": 6, "ωB97M-V_charge_on_them_e": -0.68, "ωB97M-V_chemical_potential_less_that_with_no_outer_waters_kJ_per_mol": -67.4}, {"hydrogen_bonds_given_to_the_outer_waters": 0, "hydrogen_bonds_taken_from_them": 6, "ωB97M-V_charge_on_them_e": -0.65, "ωB97M-V_chemical_potential_less_that_with_no_outer_waters_kJ_per_mol": -65.4}]}, {"species": "[Cu(C₆H₄O₂)(H₂O)₂]", "spin": "doublet", "spins_tried": ["doublet"], "ωB97M-V_⟨S²⟩": 0.767, "coordination_number": 4, "shape": "distorted tetrahedral", "bonds_to_the_centre": [{"donor": "phenolic O of C₆H₄O₂", "B3LYP-D4_lengths_Å": [2.071, 2.089], "ωB97M-V_bond_orders": [0.14, 0.13]}, {"donor": "H₂O", "B3LYP-D4_lengths_Å": [2.118, 2.122], "ωB97M-V_bond_orders": [0.11, 0.1]}], "ωB97M-V_charges_e": {"Cu": 0.77, "C₆H₄O₂": -0.88, "H₂O, on average": 0.06}, "ωB97M-V_spin_on_the_centre": 0.03, "most_positive_proton": {"on": "O", "ωB97M-V_charge_e": 0.43, "B3LYP-D4_bond_length_Å": 0.971}, "ωB97M-V_levels_eV": {"highest filled": -7.474, "lowest empty": -1.273}, "ωB97M-V_dipole_D": 5.35, "ωB97M-V_SMD_solvation_energy_kJ_per_mol": -96.2, "B3LYP-D4_zero_point_energy_kJ_per_mol": 349.4, "symmetry_number": 2, "searched": {"relaxations by the learned potential": 524, "constitutions ranked by DFT": 58, "forms that DFT began to relax": 13}, "other_forms": [{"form": "[Cu(C₆H₄O₂)(H₂O)]", "spin": "doublet", "shape": "T-shaped", "donors": {"phenolic O of C₆H₄O₂": 2, "H₂O": 1}, "free_energy_above_it_with_no_outer_waters_kJ_per_mol": {"ωB97M-V": -10.7, "PBE0-D3(BJ)": -6.1, "r²SCAN-D4": 11.1, "LC-ωPBE-D3(BJ)": -13.5}}, {"form": "[Cu(C₆H₅O₂)(OH)(H₂O)]", "spin": "doublet", "shape": "square planar", "donors": {"phenolic O of C₆H₅O₂": 1, "phenolic OH of C₆H₅O₂": 1, "OH": 1, "H₂O": 1}, "the_ligands'_movable_protons_are_on": {"phenolic O, bound to the centre": 1}, "free_energy_above_it_with_no_outer_waters_kJ_per_mol": {"ωB97M-V": 8.3, "PBE0-D3(BJ)": 8.3, "r²SCAN-D4": 18.4, "LC-ωPBE-D3(BJ)": 16.0}}], "B3LYP-D4_harmonic_wavenumbers_cm⁻¹": "18i 19 33 37 54 80 91 148 168 190 242 294 297 388 389 459 478 480 488 503 523 584 591 761 771 777 870 888 968 1005 1022 1128 1143 1229 1321 1371 1375 1487 1497 1557 1581 1582 1618 3175 3180 3189 3198 3756 3758 3829 3831", "B3LYP-D4_atoms_Å": "Cu 0.000 0.000 0.000; O 0.744 1.774 -0.768; C 1.591 1.567 -1.717; C 2.255 2.619 -2.411; C 3.152 2.335 -3.423; C 3.431 0.990 -3.794; C 2.813 -0.065 -3.150; C 1.882 0.174 -2.098; O 1.280 -0.770 -1.461; H 2.035 3.650 -2.121; H 3.656 3.150 -3.950; H 4.145 0.794 -4.599; H 3.023 -1.101 -3.429; O -2.072 -0.440 0.034; O 0.261 -0.569 2.028; H -0.380 -0.150 2.625; H -2.530 -0.229 -0.796; H -2.257 -1.381 0.188; H 1.129 -0.335 2.392", "forms_compared_with_outer_waters": {"about": "Each is from its own search, and as DFT left it. Their free energies are by ωB97M-V and the learned potential's vibrations, and are unsure by about 10 kJ/mol. ", "forms": [{"form": "[Cu(C₆H₄O₂)(H₂O)₂]", "spin": "doublet", "shape": "square planar", "donors": {"phenolic O of C₆H₄O₂": 2, "H₂O": 2}, "free_energy_kJ_per_mol": 0}, {"form": "[Cu(C₆H₄O₂)(H₂O)]", "spin": "doublet", "shape": "T-shaped", "donors": {"phenolic O of C₆H₄O₂": 2, "H₂O": 1}, "free_energy_kJ_per_mol": 40}]}, "its_clusters_with_outer_waters": [{"hydrogen_bonds_given_to_the_outer_waters": 4, "hydrogen_bonds_taken_from_them": 6, "ωB97M-V_charge_on_them_e": -0.05, "B3LYP-D4_bonds_to_the_centre_Å": {"phenolic O of C₆H₄O₂": [1.935, 1.944], "H₂O": [1.987, 2.014]}, "ωB97M-V_chemical_potential_less_that_with_no_outer_waters_kJ_per_mol": -37.3}], "the_first_cluster's_B3LYP-D4_atoms_Å": "Cu 0.000 0.000 0.000; O -0.006 1.944 0.021; C 0.685 2.422 -1.038; C 0.889 3.786 -1.269; C 1.657 4.198 -2.368; C 2.212 3.252 -3.238; C 2.000 1.883 -3.021; C 1.228 1.464 -1.933; O 0.924 0.170 -1.691; H 0.458 4.514 -0.578; H 1.825 5.265 -2.539; H 2.810 3.577 -4.093; H 2.418 1.133 -3.698; O -1.495 -0.310 1.271; O 0.879 -1.747 0.481; H 0.328 -2.375 0.999; H -2.393 -0.294 0.815; H -1.413 -1.203 1.703; H 1.281 -2.192 -0.311; O -1.631 -0.113 -2.867; H -1.956 -0.913 -2.393; H -0.696 -0.032 -2.577; O -2.336 1.710 2.930; H -2.370 2.407 2.231; H -1.953 0.948 2.438; O 0.214 -1.442 4.508; H -0.316 -0.661 4.792; H 0.950 -1.057 3.973; O -2.280 3.236 0.614; H -1.394 2.833 0.419; H -2.836 2.833 -0.082; O -1.156 0.872 5.297; H -1.614 1.285 4.531; H -1.842 0.758 5.972; O -4.940 0.837 2.466; H -5.222 0.196 3.136; H -4.055 1.156 2.769; O 2.035 -2.258 -1.876; H 1.722 -1.329 -2.027; H 1.565 -2.797 -2.530; O 2.114 -0.357 2.803; H 1.697 0.532 2.686; H 1.891 -0.850 1.993; O -3.280 1.722 -1.658; H -2.644 1.134 -2.145; H -3.937 1.996 -2.315; O 0.891 2.130 2.573; H 0.610 2.155 1.624; H 0.051 2.084 3.058; O -0.875 -2.647 2.377; H -0.530 -2.299 3.248; H -1.494 -3.364 2.580; O -3.880 -0.227 0.159; H -4.384 0.108 0.941; H -3.806 0.527 -0.476; O -2.587 -2.248 -1.318; H -1.842 -2.527 -0.763; H -3.135 -1.689 -0.728"}], "notes_on_the_results": {"doubts": ["[Cu(C₆H₄O₂)(H₂O)₂]: Its C₆H₄O₂ has a spin population of 1.0 in ωB97M-V, and so is largely a radical. The centre's oxidation state is only formal."]}, "run_times": ["a search by a learned potential (OrbMol-v2, with a cheap continuum), with single points by B3LYP-D4 in C-PCM water in PySCF, 4 runs (3 to 28 atoms): 18 to 758 s each on 8 vCPUs (AMD EPYC).", "relaxation of the likeliest forms by B3LYP-D4 in C-PCM water, in PySCF (19 atoms): 597 s on 8 vCPUs (AMD EPYC).", "a search by a learned potential (OrbMol-v2, with a cheap continuum), with single points and forces by B3LYP-D4 in C-PCM water in PySCF, 3 runs (19 to 28 atoms): 230 to 1,606 s each on 8 vCPUs (AMD EPYC, Intel Xeon).", "relaxation of the likeliest forms by B3LYP-D4 in C-PCM water, in PySCF, 2 runs (3 to 12 atoms): 17 to 85 s each on 4 vCPUs (AMD EPYC).", "vibrations by B3LYP-D4 in C-PCM water, in PySCF, 2 runs (3 to 12 atoms): 5 to 221 s each on 4 vCPUs (AMD EPYC).", "def2-TZVPD single points in PySCF, in four functionals in SMD water, and in ωB97M-V also in C-PCM and a vacuum, 12 runs (3 to 25 atoms): 11 to 1,333 s each on 4 vCPUs (AMD EPYC, Intel Xeon).", "vibrations by B3LYP-D4 in C-PCM water, in PySCF, 6 runs (13 to 19 atoms): 98 to 453 s each on 16 vCPUs (AMD EPYC, Intel Xeon).", "a search of outer waters by a learned potential (OrbMol-v2, with a cheap continuum), 9 runs (48 to 58 atoms): 636 to 1,434 s each on 32 vCPUs (AMD EPYC, Intel Xeon).", "relaxation with outer waters by B3LYP-D4 in C-PCM water, in PySCF, 8 runs (48 to 55 atoms): 545 to 5,793 s each on 16 vCPUs (AMD EPYC, Intel Xeon).", "vibrations with outer waters by B3LYP-D4 in C-PCM water, in PySCF, 19 runs (48 to 58 atoms): 985 to 2,457 s each on 32 vCPUs (AMD EPYC, Intel Xeon).", "def2-TZVPD single points in PySCF, in three functionals in SMD water, 6 runs (48 to 55 atoms): 778 to 1,498 s each on 16 vCPUs (AMD EPYC, Intel Xeon).", "relaxation of the likeliest forms by B3LYP-D4 in C-PCM water, in PySCF, 2 runs (25 to 28 atoms): 1,095 to 1,228 s each on 16 vCPUs (Intel Xeon).", "a search for forms with more bound waters by a learned potential (OrbMol-v2, with a cheap continuum), with single points by B3LYP-D4 in C-PCM water in PySCF (25 atoms): 405 s on 8 vCPUs (AMD EPYC).", "def2-TZVPD single points in PySCF, in three functionals in SMD water, 3 runs (52 to 58 atoms): 1,309 to 1,786 s each on 32 vCPUs (AMD EPYC, Intel Xeon).", "relaxation with outer waters by B3LYP-D4 in C-PCM water, in PySCF (58 atoms): 2,540 s on 32 vCPUs (Intel Xeon)."]}